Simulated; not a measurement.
{"formula": "La3S4", "space_group": "I-43d", "property": "the elastic constants, and the bulk, shear and Young's moduli", "method": {"name": "small strains, starting from the crystal as relaxed in revPBE", "program": "our DFT code", "run_in": "revPBE", "as_run": ["Our DFT code strained the relaxed crystal, in revPBE."], "in_general": "The cell is strained slightly along each independent direction, its atoms are relaxed, and the elastic constants are read from the stresses, in the ground state's own method and magnetic order. The moduli are Hill's means for a dense polycrystal at 0 K. They say how a perfect crystal gives at first, and nothing of when it yields or breaks. Our DFT code, VASP or ABINIT gives the forces and stresses, and our own scripts fit the constants to them. Outside our DFT code they also relax the atoms, and they correct VASP's stress for its cutoff."}, "notes": ["Our DFT code strained the relaxed crystal, in revPBE."], "caution": "Some of these results are doubtful; see the notes after them.", "structure": {"cell": {"a": 8.807}, "sites": [["La", "12a", 0.375, 0, 0.25], ["S", "16c", 0.0743, 0.0743, 0.0743]], "relaxed_in": "revPBE", "starting_structure": "a measured one from the Crystallography Open Database"}, "values": {"bulk_modulus_in_GPa": 66, "shear_modulus_in_GPa": 20, "Young's_modulus_in_GPa": 55}, "notes_on_the_results": {"notes": ["Elastic constants in GPa (atoms relaxed under strains of about 2%): C₁₁ = 88.3, C₁₂ = 55.5, C₄₄ = 23.2.", "A polycrystal, by Hill's mean: bulk modulus 66.4 GPa, shear modulus 20.2 GPa, Young's modulus 55.0 GPa, Poisson's ratio 0.36.", "A strain moves atoms by up to 0.11 Å, so a constant may depend on the strain's size."]}, "run_times": {"this_calculation": ["Our DFT code, revPBE relaxation in a fixed cell for the elastic constants, 7 runs (14 atoms, 9×9×9 k-mesh): from 9 s (3 steps) to 2.1 min (5 steps) on 16 vCPUs, summing to 8.0 min.", "Our DFT code, revPBE single point for the elastic constants (14 atoms, 9×9×9 k-mesh): 14 s on 4 vCPUs (AMD EPYC).", "Together these used 2.1 vCPU-hours."]}}